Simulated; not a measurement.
{"formula": "Ba2AgIrO6", "space_group": "Fm-3m", "property": "band gap", "method": {"name": "HSE06, without phonons or spin–orbit coupling", "program": "dft", "known_error": "In our tests HSE06 and r²SCAN disagreed on which magnets are half-metals, as on Co₂MnSi and Co₂FeSi, and we have no test of one spin's gap against measurement."}, "notes": ["HSE06 exaggerates a metal's splitting of the spins, and can make a half-metal of one that really has no such gap, or no moments.", "The calculation keeps the crystal's symmetry, so it could miss a gap that needs orbitals or charges to order, or atoms to pair.", "Spin–orbit coupling, which is left out, can open a gap in a partly filled 4d or 5d shell.", "The remaining notes are on the crystal's structure and ground state.", "Without a U, r²SCAN can turn an insulating oxide or halide with moments into a metal.", "The magnetic orders were compared without spin–orbit coupling, which is strong on Ir, and can change which is lowest.", "r²SCAN can give a metal moments that are too large, or that the real one lacks, and can choose the wrong order."], "caution": "The crystal's structure or ground state is in some doubt; see the notes after the results.", "values": {"band_gap_eV": 0.0, "gap_of_one_spin_eV": 3.97}, "structure": {"cell": {"a": 8.321}, "sites": [["Ag", "4a", 0, 0, 0], ["Ba", "8c", 0.25, 0.25, 0.25], ["Ir", "4b", 0.5, 0.5, 0.5], ["O", "24e", 0.2685, 0, 0]], "relaxed_in": "r²SCAN", "starting_structure": "a calculated one from the Alexandria database"}, "ground_state": {"method": "r²SCAN", "program": "dft", "energy_above_hull_meV_per_atom": 40, "band_gap_eV": 0.0, "band_gap_with_spin_orbit_eV": 0.0, "magnetic_order": "ferromagnetic", "kind_of_order_is_decided_in_this_method": false}, "notes_on_the_results": {"notes": ["It is a half-metal in HSE06: the majority spin has a gap of 3.97 eV, with the Fermi level about 0.6 eV above the gap's lower edge.", "In r²SCAN it isn't a half-metal.", "The remaining notes are on the crystal's structure and ground state.", "The magnetic order is undecided, since the lowest states are too close to rank with confidence.", "Spin–orbit coupling takes the ground state's density of states at the Fermi level from 0.56 to 0.30 per eV per atom. So large a change may come from a sharp peak, and is then unreliable."]}, "run_times": {"this_property": ["HSE06 single point with band energies, 2 runs (10 atoms, 5×5×5 k-mesh, bands at 9 k-points, spin-polarised): 32 to 39 s each on 16 vCPUs (AMD EPYC).", "PBEsol+U single point, 6 runs (10 atoms, 16 k-points, spin-polarised): 6 to 12 s each on 4 vCPUs (AMD EPYC), summing to 61 s.", "PBEsol+U search for the lowest filling of the orbitals (10 atoms, 16 k-points, spin-polarised, light settings): 17 s on 4 vCPUs (AMD EPYC).", "Together these used 24 vCPU-minutes."]}}